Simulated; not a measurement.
{"formula": "Sr2RuCuN", "space_group": "P4/mmm", "property": "optical response and colour of a metal", "method": {"name": "r²SCAN", "program": "dft", "known_error": "In our tests on 21 metals, its reflectance near 633 nm missed the measured one by 4 percentage points in the median, but by 19 to 28 in copper, TiN and AuAl₂, and in an earlier test by 38 in VN."}, "notes": ["The spectrum is that of independent particles, without local fields or spin–orbit coupling. The free electrons' damping isn't calculated, but taken as 0.1 eV. The transitions between bands are smeared by 0.1 eV, and their lifetimes, which would smooth peaks and dips, are left out.", "A reflectance is a flat surface's at normal incidence, and the colour is that of its mirror reflection in daylight. They and ε are means over polarisations. The film is free-standing and has that mean ε, and the sunlight is AM1.5G. The sphere is far smaller than the wavelength, and a value for a range is a mean over photon energy.", "r²SCAN puts the filled d bands of Cu too high, so any transitions from them begin too low, in a true metal by some tenths of an eV.", "The lowest plasmon is taken as the first energy at which ε₁ rises through zero with an ε₂ under 2, or under 5 if that zero is sharp. The strongest peak of energy loss can lie far higher. Over 8 eV ε₁ often grazes zero, so the plasmon can be many eV wide, and another zero could have counted. Its energy hasn't been tested against measurement."], "structure": {"cell": {"a": 5.358, "c": 3.773}, "sites": [["Sr", "2e", 0, 0.5, 0.5], ["Ru", "1a", 0, 0, 0], ["Cu", "1c", 0.5, 0.5, 0], ["N", "1b", 0, 0, 0.5]], "relaxed_in": "r²SCAN", "starting_structure": "a calculated one from the Alexandria database"}, "values": {"unscreened_plasma_energy_of_free_electrons_eV": 4.41, "least_unscreened_plasma_energy_over_polarisations_eV": 2.29, "polarisation_of_plasmon_and_onset": "along c", "lowest_plasmon_eV": 8.52, "interband_onset_eV": null, "reflectance_percent": {"450 nm": 53, "550 nm": 50, "633 nm": 50, "650 nm": 51}, "permittivity_at_633_nm": {"ε1": -2.8, "ε2": 11}, "interband_ε2": {"0.5 eV": 21, "0.75 eV": 26, "1 eV": 25, "1.25 eV": 20, "1.5 eV": 14, "2 eV": 11, "3 eV": 6.1, "5 eV": 4.2}, "plasmonic_quality_−ε1/ε2_at_633_nm": 0.26, "colour_CIELAB": {"L*": 76, "a*": 0, "b*": -2, "C*": 2}, "sunlight_absorbed_by_an_opaque_piece_percent": 42, "daylight_through_a_10_nm_film_percent": 38, "width_of_hyperbolic_range_eV": 0.0, "absorption_of_a_small_sphere_in_water_um2_per_um3": {"400 to 700 nm": 29, "700 to 1350 nm": 7.1}, "mean_interband_ε2_from_800_to_2500_nm": 22}, "ground_state": {"method": "r²SCAN", "program": "dft", "energy_above_hull_meV_per_atom": 127, "magnetic_order": "none"}, "notes_on_the_results": {"notes": ["The free electrons' plasma energy is 4.41 eV (2.3 across c and 6.9 along c). The plasmon is given for light polarised along c, where the crystal conducts best. That polarisation's ε₁ first rises through zero at 4.76 eV, but with an ε₂ of 3.9 that is too damped to count as a plasmon. With such a loss a zero counts only if its width is under a fifth of its energy, and this one's width is 3.20 eV. The lowest zero that is sharp, or has little loss, is the plasmon at 8.52 eV.", "Up to 8 eV, the mean ε₂ of the transitions between bands has local peaks of 26 at 0.8 eV and 4.2 at 5.0 eV. For light polarised along c, the ε₂ of the transitions between bands is already over 1 at 0.3 eV, the lowest energy that is looked at, so no onset is given. A clear window, in which it stays under 1 just above the plasmon, is looked for only where the plasmon lies under 5 eV.", "At 633 nm, by axis, ε is −0.90 + 11i across c and −6.6 + 11i along c. Depending on the polarisation, it reflects 45% across c and 59% along c, a contrast of 14 points.", "Between 0.5 and 5 eV, a small sphere of it in water absorbs with its most prominent peak at 4.00 eV, where its cross-section for each volume is 77 μm² per μm³ and ε is −0.87 + 3.3i for the polarisation that absorbs most. The sphere's plasmon needs ε₁ near −3.5 and a small ε₂.", "From 6.87 eV to 8 eV, the highest that is looked at, ε₁ is negative for one polarisation and positive for another, and that is the widest of several such stretches. But to count as hyperbolic it has to be larger in size than ε₂ in both, and no such range is 0.05 eV wide. Within that stretch it comes nearest at 7.84 eV, where ε is 0.31 + 1.6i across c and −0.57 + 2.9i along c."]}, "run_times": {"this_property": ["r²SCAN single point with independent-particle optics (5 atoms, 512 k-points, 80 bands, k·p interpolation between the k-points): 68 s on 4 vCPUs (Intel Xeon)."]}}